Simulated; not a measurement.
{"series": "Guests making the same hops into vacancies of amorphous Ta₇₅Si₂₅, in which only the guest changes", "guest": "K", "host": "amorphous Ta₇₅Si₂₅", "what": "One K atom on a site of Ta, hopping into a vacancy of that site's element beside it. A real glass needn't diffuse by vacancies, which can close up, above all when it's warm.", "method": "Plane-wave PAW DFT in our DFT code, in neutral cells at the host's own lattice, with a Gaussian smearing of 0.1 eV and no vibrational terms. r²SCAN relaxed the atoms to about 0.025 eV/Å, and ran climbing-image elastic bands to 0.06, at the one k-point (¼, ¼, ¼) and without the program's default test that a top has only one unstable direction. Its energies are single points with a search for lower electronic states, on a shifted 2×2×2 mesh, with a smooth cutoff centred on 510 eV, and are extrapolated to no smearing. PBEsol and RPBE have the same structures, scaled to the host's volume in that functional, with no relaxation or search of their own, so a very low barrier can come out negative. They start from r²SCAN's state, or for a foreign guest from V to Ni afresh, with a moment on it.", "search": "The learned potential PET-MAD-S 1.6 tried 24 random vacancies, each with up to three of its nearest like atoms. 19 stayed open at both ends of a hop with a barrier, and each took its easiest such hop. r²SCAN ran 12 of them for the host's own atom, and these are among those that it confirmed. So they aren't a fair sample of all its sites, and probably favour that atom over a guest. A guest starts from that atom's band. The potential also relaxed three bowed paths for it, and r²SCAN ran the lowest that went another way, if that was about as low. Other neighbours' hops, and the vacancy's way back round the guest, weren't tried.", "definitions": "The substitution energy is that of exchanging a host atom for the guest, with both elements as reservoirs. It and the binding count from any lower state to which the host relaxed once its atom was put back (host_settled_by_eV). A vacancy's formation energy is against its own element too. The binding is positive where the guest makes the vacancy cheaper to form. The barrier is the path's top over its start. The activation over the host's own atom is the guest's barrier, less that atom's on the same hop and less the binding. An element's reference is its crystal, relaxed in each functional: body-centred cubic K; body-centred cubic Ta. A rate is (kT/h) exp(−barrier/kT), with that prefactor assumed, for a guest that is already at the start. It ignores the hop back, and so is no rate of diffusion. Neighbours lie within 0.45 Å of the sum of the two covalent radii. Charges and volumes are Bader's, and are null where the program warned of unstable basins at or beside the guest, and for Be, whose charges proved erratic. Moments are Hirshfeld's, and in a host that is otherwise no magnet a small one on the cell alone may be an artefact. atoms_near lists those within 3.6 Å of the guest, by their x, y and z from it in Å. band is at the one k-point, and gives each image's distance of the guest from its start in Å, and its energy in eV. Of the other bands, an unfinished one was usually stopped as too high, so its top is no saddle, and one to no well ends under 0.05 eV below its top. band's_warnings are the program's own codes. estimated_change_at_a_relaxed_volume_eV comes from the pressures and the bulk modulus, and isn't included in any value.", "lab_check": "This sort of host hasn't been checked. In metallic glasses, changes between guests in the main method's mean activation over the host's own atom missed those in measured activation energies of diffusion by 105% of their size.", "known_errors": "Sites differ, and one guest's barriers in one host scatter by a median 60% of their mean. A missed path leaves a barrier too high. Twice as many bowed paths from another seed moved 48 barriers by a mean of 0.000 eV (0.0% of their mean size). Going from the one k-point to the mesh moved 1309 barriers of voids and vacancies by a mean of 0.05 eV (5% of their mean size), and a 3×3×3 mesh then moved 16 voids' barriers by a mean of 0.02 eV (1% of their mean size). VASP's r²SCAN, on the same structures, differed from 23 barriers by a mean of 0.005 eV (0.5% of their mean size). The test of a top's order left 13 voids' barriers unchanged, 12 of them in metallic glasses. Three more, in trial cells of nitrides, gave no comparison, as the repeat found a lower start. No larger cell was tried.", "the_host": {"cells": "3 periodic cells with no surface, chosen from four or five for a low energy and no strong Bragg peak, though so small a cell can be partly ordered or demixed. Learned potentials quenched them from the melt (NEP89, under 1 GPa, at about 4 and 60 K/ps). The learned PET-MAD-S 1.6 annealed each briefly and kept whichever of 770 or more local disturbances, swaps of unlike atoms among them, lowered it, and r²SCAN relaxed it to about zero stress. Such a glass can still settle further, and a deposited film can be more porous, less pure or crystalline.", "atoms_in_a_cell": {"Si": 25, "Ta": 75}, "in_r²SCAN_without_spin": {"density_g_cm3": 13.92, "one_cell's_rough_bulk_modulus_GPa": 210, "states_at_the_Fermi_level_per_eV_and_atom": 0.59, "mean_Bader_charges_e": {"Si": -1.31, "Ta": 0.44}}}, "over_the_hops": {"on_Ta_sites": {"substitution_energy_eV": {"count": 4, "mean": {"r²SCAN": 6.12, "PBEsol": 5.8, "RPBE": 6.13}, "r²SCAN's_range": [5.88, 6.47], "r²SCAN's_standard_error": 0.13, "methods'_agreement_beyond_0.05_eV": {"on_each_member's_sign": {"agree": 4, "disagree": 0}, "on_each_pair's_order": {"agree": 5, "disagree": 1}}}, "binding_to_the_vacancy_eV": null, "barrier_eV": null, "activation_over_the_host's_own_atom_eV": null}}, "hops": [{"hop": 1, "cell": 1, "between_sites_of": "Ta", "no_barrier": "From both sites the guest relaxed to within 1 Å of one place, so it makes no hop between them.", "no_binding": "The guest's places with and without the vacancy are 1.2 Å apart, so the difference between two sites might count as binding.", "doubts": ["At the start, the guest lies over 1 Å from its place in the hop of the host's own atom."], "substitution_energy_eV": {"r²SCAN": 5.88, "PBEsol": 5.54, "RPBE": 5.91}, "barrier_of_the_host's_own_atom_eV": {"r²SCAN": 0.08, "PBEsol": 0.02, "RPBE": 0.08}, "vacancy's_formation_energy_with_no_guest_eV": {"r²SCAN": 2.82, "PBEsol": 2.83, "RPBE": 2.61}, "in_r²SCAN": {"with_no_vacancy": {"distance_from_the_site_Å": 0.6, "neighbours": {"Si": {"count": 3, "shortest_Å": 2.9, "mean_Å": 3.06}, "Ta": {"count": 11, "shortest_Å": 2.75, "mean_Å": 3.2}}, "charge_e": 0.43, "volume_Å³": 13.6, "moment_μB": 0.0}, "at_the_start": {"neighbours": {"Si": {"count": 3, "shortest_Å": 2.82, "mean_Å": 3.01}, "Ta": {"count": 13, "shortest_Å": 2.93, "mean_Å": 3.53}}, "charge_e": 0.57, "volume_Å³": 15.4, "moment_μB": 0.0, "atoms_near": "Si -1.97 -0.65 -1.91; Si 2.62 0.23 -1.07; Ta -2.49 -1.35 0.74; Ta 0.64 1.61 -2.42; Ta -0.30 -0.34 2.97; Ta 1.87 2.44 0.68; Si 1.67 -1.93 2.20; Ta -2.70 1.17 1.88; Ta 3.18 -0.01 1.51; Ta -0.42 -3.19 1.57"}}}, {"hop": 2, "cell": 1, "between_sites_of": "Ta", "no_barrier": "From both sites the guest relaxed to within 1 Å of one place, so it makes no hop between them.", "no_binding": "The guest's places with and without the vacancy are 1.8 Å apart, so the difference between two sites would count as binding.", "doubts": ["At the start, the guest lies over 1 Å from its place in the hop of the host's own atom."], "substitution_energy_eV": {"r²SCAN": 6.12, "PBEsol": 5.74, "RPBE": 6.04}, "barrier_of_the_host's_own_atom_eV": {"r²SCAN": 0.61, "PBEsol": 0.51, "RPBE": 0.55}, "vacancy's_formation_energy_with_no_guest_eV": {"r²SCAN": 3.33, "PBEsol": 3.31, "RPBE": 3.03}, "in_r²SCAN": {"with_no_vacancy": {"distance_from_the_site_Å": 0.3, "neighbours": {"Si": {"count": 3, "shortest_Å": 2.71, "mean_Å": 2.73}, "Ta": {"count": 13, "shortest_Å": 2.66, "mean_Å": 3.38}}, "charge_e": 0.47, "volume_Å³": 13.3, "moment_μB": 0.0}, "at_the_start": {"neighbours": {"Si": {"count": 5, "shortest_Å": 2.7, "mean_Å": 3.13}, "Ta": {"count": 10, "shortest_Å": 2.7, "mean_Å": 3.33}}, "charge_e": 0.53, "volume_Å³": 14.7, "moment_μB": 0.0, "atoms_near": "Si -2.12 -1.50 -0.75; Ta 2.21 1.31 0.84; Ta -0.79 2.74 0.59; Ta 0.04 -2.93 0.36; Si -1.55 1.91 -1.89; Ta 2.81 -1.37 0.52; Si -2.17 0.82 2.19; Ta -3.13 0.93 -0.15; Si 1.52 -0.24 2.93; Si 1.79 -2.35 -1.61; Ta 1.16 2.44 -2.25; Ta -0.64 -2.44 -2.47; Ta 2.87 0.11 -2.13"}}}, {"hop": 3, "cell": 2, "between_sites_of": "Ta", "no_barrier": "From both sites the guest relaxed to within 1 Å of one place, so it makes no hop between them.", "no_binding": "The guest's places with and without the vacancy are 2.0 Å apart, so the difference between two sites would count as binding.", "doubts": ["At the start, the guest lies over 1 Å from its place in the hop of the host's own atom."], "substitution_energy_eV": {"r²SCAN": 6.47, "PBEsol": 6.07, "RPBE": 6.55}, "barrier_of_the_host's_own_atom_eV": {"r²SCAN": 0.41, "PBEsol": 0.32, "RPBE": 0.41}, "vacancy's_formation_energy_with_no_guest_eV": {"r²SCAN": 3.22, "PBEsol": 3.25, "RPBE": 3.02}, "in_r²SCAN": {"with_no_vacancy": {"distance_from_the_site_Å": 0.2, "neighbours": {"Si": {"count": 1, "shortest_Å": 2.65, "mean_Å": 2.65}, "Ta": {"count": 12, "shortest_Å": 2.46, "mean_Å": 3.1}}, "charge_e": 0.34, "volume_Å³": 13.0, "moment_μB": 0.0}, "at_the_start": {"neighbours": {"Si": {"count": 4, "shortest_Å": 3.07, "mean_Å": 3.14}, "Ta": {"count": 11, "shortest_Å": 2.57, "mean_Å": 3.31}}, "charge_e": 0.51, "volume_Å³": 14.5, "moment_μB": 0.0, "atoms_near": "Ta -0.45 0.57 -2.47; Ta 2.52 -0.90 1.04; Ta -0.53 -2.09 2.05; Si -2.68 -0.86 1.24; Si -1.74 2.41 -0.78; Si 1.00 -0.26 2.93; Ta -2.14 -2.01 -1.17; Ta -1.34 0.78 2.84; Ta 1.75 2.03 1.82; Si 0.11 -2.14 -2.49; Ta 2.99 1.04 -0.96; Ta 0.87 3.11 -1.16"}}}, {"hop": 4, "cell": 3, "between_sites_of": "Ta", "no_barrier": "From both sites the guest relaxed to within 1 Å of one place, so it makes no hop between them.", "no_binding": "The guest's places with and without the vacancy are 1.5 Å apart, so the difference between two sites might count as binding.", "substitution_energy_eV": {"r²SCAN": 6.03, "PBEsol": 5.83, "RPBE": 6.04}, "barrier_of_the_host's_own_atom_eV": {"r²SCAN": 0.83, "PBEsol": 0.76, "RPBE": 0.78}, "vacancy's_formation_energy_with_no_guest_eV": {"r²SCAN": 1.88, "PBEsol": 1.84, "RPBE": 1.73}, "in_r²SCAN": {"with_no_vacancy": {"distance_from_the_site_Å": 0.7, "neighbours": {"Si": {"count": 4, "shortest_Å": 2.76, "mean_Å": 2.89}, "Ta": {"count": 14, "shortest_Å": 2.56, "mean_Å": 3.47}}, "charge_e": 0.47, "volume_Å³": 13.5, "moment_μB": 0.0}, "at_the_start": {"neighbours": {"Si": {"count": 4, "shortest_Å": 2.58, "mean_Å": 2.94}, "Ta": {"count": 13, "shortest_Å": 2.72, "mean_Å": 3.51}}, "charge_e": 0.52, "volume_Å³": 14.5, "moment_μB": 0.0, "atoms_near": "Si 0.16 -0.15 -2.57; Si 0.30 -0.06 2.59; Ta -2.34 0.28 1.37; Ta 2.49 -1.12 -1.35; Ta -2.65 1.09 -1.39; Si 3.10 0.90 0.18; Si -0.15 3.06 -1.31; Ta 2.38 -1.52 1.78; Ta 0.77 -3.34 -0.13; Ta 2.15 1.76 -2.06; Ta 1.52 3.08 0.62; Ta -1.45 3.03 1.06; Ta -2.08 -1.57 -2.46"}}}], "run_times": ["r²SCAN relaxations and elastic bands in our DFT code, for a hop into a vacancy, 3 runs (99 atoms): 36 to 43 s each on one H200.", "searches for lower electronic states, and single points in r²SCAN, PBEsol and RPBE, in our DFT code, 6 runs (99 to 100 atoms): 44 to 132 s each on one H200.", "a search for paths on the learned potential PET-MAD-S 1.6, 4 runs (99 atoms): 50 to 280 s each on 4 vCPUs (AMD EPYC).", "r²SCAN relaxations and elastic bands in our DFT code, for a hop into a vacancy, 5 runs (99 atoms): 20 to 42 s each on one H100.", "searches for lower electronic states, and single points in r²SCAN, PBEsol and RPBE, in our DFT code, 9 runs (99 to 100 atoms): 49 to 58 s each on one H100.", "r²SCAN relaxations in our DFT code, of a guest on the host's site, 4 runs (100 atoms): 351 to 512 s each on 8 vCPUs (AMD EPYC 9755).", "r²SCAN relaxation of an element's crystal in our DFT code, 2 runs (1 atoms): 8 to 11 s each on 8 vCPUs (AMD EPYC).", "PBEsol relaxation of an element's crystal in our DFT code, 2 runs (1 atoms): 7 to 8 s each on 8 vCPUs (AMD EPYC).", "RPBE relaxation of an element's crystal in our DFT code, 2 runs (1 atoms): 8 to 9 s each on 8 vCPUs (AMD EPYC)."]}